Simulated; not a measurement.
{"formula": "C14H10N4O4", "space_group": "P-1", "property": "refractive index and optical absorption", "method": {"name": "r²SCAN+rVV10 by independent particles, moved to HSE06's gap, without excitons, local fields, phonons or spin–orbit coupling", "program": "dft", "known_error": "In our tests on three crystals of molecules or rare-gas atoms the refractive index was 6 to 9% too high, partly because their relaxed cells are denser than the measured ones."}, "notes": ["Local fields, which are strong in a molecule or a molecular ion, would lower the index most along its bonds, and can halve the birefringence, though they hardly changed a carbonate's.", "The onsets rest on HSE06's gap, which is too narrow in such crystals, and leave out excitons, which lower a real edge and so take back much of that error, or reverse it. In our two tests, that gap lay 0.3 and 0.4 eV above the measured edge of absorption.", "Coordinates of k are in the reciprocal axes of the conventional cell.", "The remaining notes are on the crystal's structure and ground state.", "In a crystal of molecules, the gap in r²SCAN+rVV10 was typically 35 to 45% narrower than by G₀W₀ in our tests."], "caution": "Some of these results are doubtful; see the notes after them.", "structure": {"cell": {"a": 3.592, "b": 7.503, "c": 12.216, "alpha": 78.19, "beta": 83.83, "gamma": 82.75}, "sites": [["C", "2i", 0.0244, 0.0262, 0.3231], ["C", "2i", 0.0247, 0.2529, 0.7866], ["C", "2i", 0.1179, 0.7079, 0.3184], ["C", "2i", 0.1336, 0.0711, 0.8318], ["C", "2i", 0.1419, 0.8495, 0.3753], ["C", "2i", 0.2497, 0.5243, 0.3666], ["C", "2i", 0.4566, 0.5987, 0.9671], ["H", "2i", 0.0412, 0.142, 0.3621], ["H", "2i", 0.055, 0.3592, 0.8318], ["H", "2i", 0.2475, 0.0322, 0.913], ["H", "2i", 0.2556, 0.8209, 0.4563], ["H", "2i", 0.2291, 0.7399, 0.8349], ["O", "2i", 0.3008, 0.6021, 0.8746], ["O", "2i", 0.4704, 0.269, 0.9994], ["N", "2i", 0.1088, 0.9354, 0.7782], ["N", "2i", 0.3655, 0.3765, 0.405]], "relaxed_in": "r²SCAN+rVV10", "starting_structure": "a measured one from the Crystallography Open Database"}, "values": {"refractive_index_at_long_wavelengths": 1.74, "electronic_permittivity": 3.01, "refractive_index_at_589_nm": 1.77, "refractive_index_at_589_nm_by_polarisation": {"at 30° from a": 1.47, "at 28° from c": 1.83, "at 32° from b": 1.98}, "birefringence_at_long_wavelengths": 0.47, "birefringence_at_589_nm": 0.511, "abbe_number": 28, "onset_of_direct_absorption_at_1_per_μm_eV": 4.37, "onset_above_band_gap_eV": 0.24, "onset_of_direct_absorption_at_10_per_μm_eV": 5.26, "direct_absorption_at_589_nm_per_μm": 0, "efficiency_of_an_ideal_solar_cell_0.5_μm_thick_by_direct_absorption_percent": 0.0}, "ground_state": {"method": "r²SCAN+rVV10", "program": "dft", "energy_above_hull_meV_per_atom": 279, "magnetic_order": "none"}, "notes_on_the_results": {"notes": ["Every transition is moved up by 1.32 eV, which makes the least direct gap 4.14 eV, as in HSE06. That is also its band gap, to within 0.02 eV.", "The transition across r²SCAN+rVV10's least direct gap, at the zone-boundary point k = (0.5, 0.5, 0), is forbidden or nearly so: its Kane energy 2|p|²/m is under 0.01 eV. The first transition at that point whose mean Kane energy is 1 eV or more lies 1.35 eV higher.", "Some polarisation reaches 1 per μm at 4.31 eV, but from 4.49 to 5.11 eV none does, and only at 5.22 eV do they all. The first polarisation lies at 49° from b and the last at 22° from b, 31° apart. In between, the strongest absorption falls back to 0.00 per μm, at 4.65 eV.", "Up to 11 eV, the mean ε₂, smoothed by 0.1 eV, has 6 peaks, of which the lowest in energy and the most prominent are 4.4 at 5.4 eV, 4.3 at 6.3 eV, 3.9 at 6.8 eV and 3.8 at 9.6 eV.", "A weaker band lies below the main absorption, and the onset at 1 per μm may be either's.", "The remaining notes are on the crystal's structure and ground state.", "Its volume ends 5% smaller than in the measured structure from which it began. The calculation leaves out thermal and zero-point expansion."]}, "run_times": {"this_property": ["HSE06 single point with band energies (32 atoms, 32 k-points, bands at 8 k-points): 25 s on 16 vCPUs (AMD EPYC).", "r²SCAN+rVV10 single point with independent-particle optics (32 atoms, 56 k-points, 28-point k-mesh for the optics, 133 bands, k·p interpolation between the k-points): 24 s on 16 vCPUs (AMD EPYC).", "r²SCAN+rVV10 single point with independent-particle optics (32 atoms, 56 k-points, 1 k-point for the optics, 46 empty bands): 16 s on 16 vCPUs (AMD EPYC).", "Together these used 17 vCPU-minutes."]}}